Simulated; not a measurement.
{"formula": "CaPbGeO5", "space_group": "C2/c", "property": "effective masses", "method": {"name": "r²SCAN without spin–orbit coupling or phonons, as the bare bands' conductivity masses, averaged over each edge's carriers at 300 K", "program": "The DFT code and BoltzTraP2 26.3.1", "known_error": "In our tests against HSE06 with spin–orbit coupling, r²SCAN's mean masses were 8% off for the electrons of 12 semiconductors and 13% off for the holes of nine, which were mostly too light."}, "notes": ["A carrier's mass is the harmonic mean over directions.", "The distance to the next band is the least at one k-point, among the states within 0.1 eV of the edge.", "Coordinates of k are in the reciprocal axes of the conventional cell.", "The remaining notes are on the crystal's structure and ground state.", "The gap in r²SCAN is typically 20 to 30% too narrow, by our tests."], "structure": {"cell": {"a": 6.892, "b": 9.325, "c": 7.376, "beta": 112.95}, "sites": [["Ca", "4e", 0, 0.3401, 0.25], ["Pb", "4a", 0, 0, 0], ["Ge", "4e", 0, 0.6804, 0.25], ["O", "4e", 0, 0.0977, 0.25], ["O", "8f", 0.1241, 0.2127, 0.63], ["O", "8f", 0.168, 0.4401, 0.9258]], "relaxed_in": "r²SCAN", "starting_structure": "a calculated one from the Alexandria database"}, "values": {"electron_mass_mₑ": 0.4, "electron_masses_by_direction_mₑ": {"at 7° from [10−1]": 0.39, "along b": 0.4, "at 11° from [101]": 0.43}, "electron_density_of_states_mass_mₑ": 0.39, "effective_density_of_conduction_states_at_300_K_per_cm3": 6.2e+18, "conduction_bottom_at": "Γ", "distance_to_the_next_conduction_band_eV": 2.35, "hole_mass_mₑ": 2.1, "hole_masses_by_direction_mₑ": {"at 20° from a": 1.0, "at 20° from the normal to the ab plane": 2.7, "along b": 19}, "hole_density_of_states_mass_mₑ": 5.0, "effective_density_of_valence_states_at_300_K_per_cm3": 2.8e+20, "valence_top_at": "zone-boundary point k = (0.5, 0.5, 0)", "distance_to_the_next_valence_band_eV": 0.16}, "ground_state": {"method": "r²SCAN", "program": "dft", "energy_above_hull_meV_per_atom": 3, "magnetic_order": "none"}, "run_times": {"this_property": ["r²SCAN single point with band energies, 5 runs (16 atoms, 45 k-points): from 11 s (bands at 88 k-points) to 53 s (bands at 320 k-points) on 16 vCPUs, summing to 2.4 min.", "BoltzTraP2, band interpolation and Boltzmann transport (16 atoms, 6 bands, 596 irreducible k-points): 9 s on 4 vCPUs (Intel Xeon).", "Together these used 39 vCPU-minutes."]}}